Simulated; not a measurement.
{"formula": "Y2MgAg6", "space_group": "C2/m", "property": "relaxed structure and formation energy", "method": {"name": "r²SCAN", "program": "dft", "known_error": "On alloys and other crystals with few anions or none in our tests, it missed measured formation enthalpies by 0.05 eV per atom and volumes by 1.5% on average. Its competing phases and elements may have used any of our builds. Put on one zero, their energies agreed within 0.13 meV per atom in nine of ten, but about one magnetic run in fifty ended in another state."}, "notes": ["A learned potential took the relaxation's first steps, and DFT finished it. No distortion of lower symmetry was looked for, except any that an order of spins or orbitals brings, so the crystal may be unstable against one.", "The hull is built from a list of measured and predicted phases of these elements, in the same method. Most of those were relaxed by a learned potential and then loosely by DFT, which in a few left the potential's cell as it was.", "In our tests the cohesive energies of 22 transition metals missed by 0.4 eV per atom on average, and a compound carries its elements' errors in proportion.", "The states at the Fermi level are averaged over about 0.1 eV.", "A label such as Ag1 counts that element's sites, in the structure's order.", "The formation energy is relative to hcp Y (ferromagnetic in r²SCAN, unlike the real metal; the moments lower that metal by about 40 meV per Y atom), hcp Mg and fcc Ag.", "Our list of phases has no other structure of this formula, so none was compared."], "structure": {"cell": {"a": 5.219, "b": 15.531, "c": 5.174, "beta": 119.06}, "sites": [["Y", "4g", 0, 0.1611, 0], ["Mg", "2c", 0, 0, 0.5], ["Ag", "4i", 0.3649, 0, 0.1879], ["Ag", "8j", 0.1679, 0.3333, 0.3357]], "relaxed_in": "r²SCAN", "before_relaxation": {"source": "a calculated one from the Alexandria database", "space_group": "C2/m", "cell": {"a": 5.25, "b": 15.714, "c": 5.23, "beta": 119.41}, "sites": [["Y", "4g", 0, 0.1627, 0], ["Mg", "2c", 0, 0, 0.5], ["Ag", "4i", 0.3543, 0, 0.1832], ["Ag", "8j", 0.1682, 0.3344, 0.3355]]}}, "values": {"formation_energy_eV_per_atom": -0.203, "energy_above_hull_meV_per_atom": 69, "cohesive_energy_eV_per_atom": 3.22, "band_gap_eV": 0.0, "states_at_fermi_level_per_eV_per_atom": 0.49, "unenhanced_sommerfeld_coefficient_mJ_per_K2_per_mol_of_atoms": 1.15, "density_g_per_cm3": 7.69, "volume_Å3_per_atom": 20.37, "magnetic_order": "none", "dimensions_of_bonding": 3, "is_polar": false, "nearest_neighbours_Å": {"Ag–Ag": 2.83, "Mg–Ag": 2.9, "Y–Ag": 2.99}, "neighbours": {"Y": "10 Ag at 2.99 to 3.08 Å and 2 Mg at 3.60 Å", "Mg": "10 Ag at 2.90 to 3.12 Å and 4 Y at 3.60 Å", "Ag1": "5 Ag (4 at 2.83 to 2.93 and 1 at 3.33 Å), 3 Mg (1 at 2.90, 1 at 3.04 and 1 at 3.12 Å) and 2 Y at 3.01 Å", "Ag2": "5 Ag at 2.93 to 3.04 Å, 4 Y at 2.99 to 3.08 Å and 1 Mg at 3.00 Å"}, "shortest_distances_of_other_pairs_Å": {"Y–Y": 3.8}, "lowest_mixture_of_other_formulas": [{"formula": "Y4Mg3Ag10", "space_group": "Cmce", "share_of_atoms": 0.57, "formation_energy_eV_per_atom": -0.298, "structure_is_by_analogy": true}, {"formula": "Y14Ag51", "space_group": "P-6", "share_of_atoms": 0.409, "formation_energy_eV_per_atom": -0.239, "structure_is_from": "the Materials Project"}, {"formula": "MgAg", "space_group": "Pm-3m", "share_of_atoms": 0.021, "formation_energy_eV_per_atom": -0.211, "structure_is_from": "the Materials Project"}], "energy_above_that_mixture_meV_per_atom": 69}, "notes_on_the_results": {"notes": ["No lower state came from starting with parallel or opposed spins."]}, "run_times": {"relaxation_and_ground_state": ["The learned potential PET-MAD, first guess at the structure, which DFT may not use (9 atoms): 11 s on 4 vCPUs (AMD EPYC).", "r²SCAN single point, 2 runs (9 atoms): 21 s (192 k-points, light settings) and 24 s (60 k-points, spin-polarised) on 4 vCPUs (Intel Xeon).", "r²SCAN single point, 9 runs: from 9 s (9 atoms, 192 k-points, spin-polarised, light settings) to 37 s (18 atoms, 96 k-points, spin-polarised, light settings) on 16 vCPUs (Intel Xeon), summing to 3.3 min.", "r²SCAN relaxation (9 atoms, 224 k-points, 5 steps): 15 s on 16 vCPUs (Intel Xeon).", "r²SCAN single point with band energies (9 atoms, 320 k-points, bands at 432 k-points): 11 s on 16 vCPUs (AMD EPYC).", "Together these used 64 vCPU-minutes."]}}